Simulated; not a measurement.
{"formula": "La2MnInS5", "space_group": "Cmc2_1", "property": "electric field gradients and quadrupole couplings", "method": {"name": "r²SCAN", "program": "dft", "known_error": "In our tests on 74 crystals, none a known magnet or with a U, 83 quadrupole couplings lay typically 10% from the measured ones, but small ones can be far off, and in four salts with nearly degenerate d orbitals Fe's Mössbauer splittings were mostly 1.6 to 3 times too large."}, "notes": ["The gradients are for atoms at rest. Vzz is the tensor's principal value of largest size. A coupling is the size of eQVzz/h, for the isotope's tabulated quadrupole moment Q (Stone, IAEA, INDC(NDS)-0833, 2021). A site's number counts its element's sites in the structure's order.", "Spin–orbit coupling is left out, which can move the gradients at and beside In. In our tests it moved some heavy elements' by next to nothing, and Bi's in Bi₂Se₃ by over half.", "The gradients are those of the magnetic state, whose order, uneven filling of the orbitals or slight distortion can give a site a gradient or an asymmetry that the structure's symmetry forbids. Where it makes a site's atoms differ, the largest is given. An NQR line leaves out the hyperfine field of that order, which would split it.", "The remaining notes are on the crystal's structure and ground state.", "A non-collinear magnetic order, of which none was calculated, may be lower.", "Without a U, r²SCAN can turn an insulating sulfide or selenide with moments into a metal, as r²SCAN did GaV₄S₈ in our tests, though most such metals had no gap in HSE06 either.", "r²SCAN can give a metal moments that are too large, or that the real one lacks, and can choose the wrong order."], "caution": "Some of these results are doubtful; see the notes after them.", "structure": {"cell": {"a": 4.077, "b": 16.923, "c": 11.95}, "sites": [["La", "4a", 0, 0.1196, 0], ["La", "4a", 0, 0.1295, 0.4011], ["Mn", "4a", 0, 0.4973, 0.2131], ["In", "4a", 0, 0.196, 0.6955], ["S", "4a", 0, 0.0391, 0.6307], ["S", "4a", 0, 0.291, 0.0359], ["S", "4a", 0, 0.3018, 0.3547], ["S", "4a", 0, 0.3587, 0.6925], ["S", "4a", 0, 0.5002, 0.9106]], "relaxed_in": "r²SCAN", "starting_structure": "a calculated one from the Alexandria database"}, "values": {"sites": {"La1": {"Vzz_1e21_V_per_m2": -7.9, "asymmetry": 0.84, "isotope": "139La", "quadrupole_coupling_size_MHz": 39.4, "highest_NQR_line_MHz": 7.8}, "La2": {"Vzz_1e21_V_per_m2": 7.86, "asymmetry": 0.56, "isotope": "139La", "quadrupole_coupling_size_MHz": 39.1, "highest_NQR_line_MHz": 8.11}, "Mn": {"Vzz_1e21_V_per_m2": 4.58, "asymmetry": 0.36, "isotope": "55Mn", "quadrupole_coupling_size_MHz": 36.6, "highest_NQR_line_MHz": 10.7}, "In": {"Vzz_1e21_V_per_m2": 1.93, "asymmetry": 0.17, "Vzz_axis": "at 16° to its shortest bond (to S)", "isotope": "115In", "quadrupole_coupling_size_MHz": 35.9, "highest_NQR_line_MHz": 5.98}, "S1": {"Vzz_1e21_V_per_m2": 3.18, "asymmetry": 0.34, "isotope": "33S", "quadrupole_coupling_size_MHz": 5.34, "highest_NQR_line_MHz": 2.72}, "S2": {"Vzz_1e21_V_per_m2": -4.54, "asymmetry": 0.55, "isotope": "33S", "quadrupole_coupling_size_MHz": 7.62, "highest_NQR_line_MHz": 4.0}, "S3": {"Vzz_1e21_V_per_m2": -5.52, "asymmetry": 0.38, "isotope": "33S", "quadrupole_coupling_size_MHz": 9.27, "highest_NQR_line_MHz": 4.74}, "S4": {"Vzz_1e21_V_per_m2": 3.65, "asymmetry": 0.42, "isotope": "33S", "quadrupole_coupling_size_MHz": 6.13, "highest_NQR_line_MHz": 3.15}, "S5": {"Vzz_1e21_V_per_m2": -1.7, "asymmetry": 0.64, "isotope": "33S", "quadrupole_coupling_size_MHz": 2.86, "highest_NQR_line_MHz": 1.53}}}, "ground_state": {"method": "r²SCAN", "program": "dft", "energy_above_hull_meV_per_atom": 101, "magnetic_order": "antiferromagnetic"}, "notes_on_the_results": {"notes": ["By Löwdin's projections, In's p orbital along the axis of Vzz holds 0.46 electrons, and the two across it 0.48 each on average. These counts move charge from anions to cations, so they compare only between sites with like neighbours, and to about 0.03 electron. In our tests an imbalance of under 0.2 electron followed the gradient poorly.", "At La1, La2, Mn, S1, S2, S3, S4 and S5, a coarser mesh of k-points may change the gradient by up to a quarter, or by 0.04 × 10²¹ V/m² where it is small.", "Where the asymmetry is near 1, Vzz's sign and axis say little.", "The remaining notes are on the crystal's structure and ground state.", "In its magnetic order, a distortion shifts atoms by up to 0.02 Å, which is averaged out in the structure that is given."]}, "run_times": {"this_property": ["r²SCAN single point with electric field gradients, 2 runs (36 atoms, spin-polarised): 92 s (72 k-points) and 3.4 min (126 k-points) on 16 vCPUs (AMD EPYC).", "r²SCAN single point (36 atoms, 120 k-points, spin-polarised): 3.5 min on 16 vCPUs (AMD EPYC).", "Together these used 2.2 vCPU-hours."]}}